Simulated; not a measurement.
{"material": "amorphous Hf₇₇Si₁₅Zr₈ oxynitride with 22% N", "nominal_atomic_percent": {"Hf": 27.48, "N": 14.15, "O": 50.16, "Si": 5.35, "Zr": 2.86}, "how_its_cells_were_made": "The learned potential PET-MAD-S 1.6 cooled 6 melts of about 99 atoms (starting temperature 4300 to 4500 K) at 95 to 98 K/ps, with its pressure corrected to DFT's, to 45% of their starting temperature, and then to 300 K in a few ps. VASP, in r²SCAN+rVV10 without spin, then relaxed each glass's atoms and volume at 0 K. Springs kept the hot anions from pairing. So fast a quench leaves more disorder than a real glass has, and the composition may really crystallise or unmix.", "cells": 6, "density": {"method": "The volume that VASP's r²SCAN+rVV10 gave after the learned potential's quench.", "known_error": "It was 4% from the measured density (root mean square) in 45 oxide glasses and dense films.", "g_per_cm3": 8.13}, "thermal_conductivity": {"method": "Calculated by the harmonic theory of Allen and Feldman, in r²SCAN+rVV10 without spin, by our plane-wave PAW DFT code. That relaxed each cell's atoms again at its volume, to 0.003 eV/Å, and found its force constants by perturbation theory, at 500 eV and Γ. They were interpolated to 4×4×4 wavevectors, with the long-ranged forces of the Born charges. A mode's diffusivity sums its couplings to the others by the heat flux, and we gave that sum's delta function a Gaussian's standard deviation of 1.2 meV, which is four spacings of the lower half of the modes. The modes have Bose–Einstein statistics, and the structure is frozen at every temperature. Anharmonicity, the long free paths of sound waves, any electrons' heat and a film's interfaces are left out.", "known_error": "It usually reads low, and it failed its check on films. For about 55 bulk oxide glasses at room temperature, it gave a median 0.8 of the measured value, and 0.65 to 1.1 for eight in ten. About a quarter of those were measured as diffusivities, which we multiplied by our own heat capacities. For 19 oxide and nitride films the median was 0.8 too, but that range was 0.5 to 1.6, and it predicted the changes between one laboratory's films no better than assuming none. In–Zn and In–Ga–Zn oxides read 0.45 to 0.75, and no oxide of Hf or Zr could be checked. Other temperatures are nearly unchecked, and the cold values can be much lower still, as Si₃N₄'s was at 100 K.", "numerical_tests": "In tests on three to fourteen oxide cells each, other k-points, a higher cutoff or HSE06 moved the value at 300 K by under 2%. Twice the atoms moved Al₂O₃'s by 2%, and SiO₂'s by −1 ± 8%. VASP's force constants, with our own sum, agreed within 3% in two cells.", "cautions": ["Some of these results are doubtful; see the notes after them."], "at_300_k_w_per_m_k": 0.717, "its_standard_error_over_the_cells": 0.03, "by_cell_at_300_k_w_per_m_k": {"1": 0.619, "2": 0.719, "3": 0.719, "4": 0.682, "5": 0.781, "6": 0.783}, "thermal_diffusivity_at_300_k_mm2_per_s": 0.306, "by_temperature_w_per_m_k": {"100 K": 0.358, "150 K": 0.487, "200 K": 0.587, "250 K": 0.662, "300 K": 0.717, "400 K": 0.788, "500 K": 0.829, "600 K": 0.853}, "notes_on_the_results": {"cautions": ["In cell 6, some interpolated modes away from Γ are imaginary, and are left out."]}}, "minimum_thermal_conductivity": {"method": "Cahill and Pohl's formula, for comparison, with the speeds of sound from Voigt's averages of VASP's r²SCAN+rVV10 elastic constants. For those a learned potential proposed how the ions follow a strain.", "known_error": "For about 75 oxides and nitrides, the value at 300 K was a median 1.0 times the measured one, and 0.7 to 1.6 for eight in ten. Such cells' Young's moduli average about a fifth under the measured ones, so the speeds are probably a tenth low.", "longitudinal_and_transverse_speeds_km_per_s": [4.64, 2.45], "at_300_k_w_per_m_k": 0.88, "at_high_temperature_w_per_m_k": 0.96}, "thermodynamics": {"method": "Our harmonic sums over the same r²SCAN+rVV10 modes of our DFT code, at constant volume.", "known_error": "They weren't checked against measurements. They leave out anharmonicity, expansion, the glass transition and the configurational entropy.", "heat_capacity_j_per_g_k": {"100 K": 0.122, "150 K": 0.179, "200 K": 0.225, "250 K": 0.261, "300 K": 0.288, "400 K": 0.324, "500 K": 0.346, "600 K": 0.359}, "vibrational_entropy_at_300_k_j_per_k_and_mole_of_atoms": 19.5, "zero_point_energy_mev_per_atom": 73.3}, "vibrations": {"method": "Our sums over the same harmonic r²SCAN+rVV10 modes and Allen–Feldman diffusivities of our DFT code, with the cells pooled. A participation ratio is 1 where all atoms share a mode's energy equally.", "known_error": "They weren't checked against measurements. In four cells of various glasses, VASP's wavenumbers agreed within about 5 cm⁻¹ (root mean square). So small a cell describes the lowest band poorly, and overstates a localised mode's participation ratio.", "columns": ["per cent of the modes", "their mean diffusivity in mm²/s", "per cent of the conductivity at 300 K", "their mean participation ratio at Γ", "per cent of the infrared intensity at Γ, by the Born charges of every cell"], "by_wavenumber_per_cm": {"0 to 100": [9.8, 0.509, 22.2, 0.22, 0.9], "100 to 200": [18.8, 0.327, 26.5, 0.28, 3.4], "200 to 300": [14.1, 0.236, 13.3, 0.33, 12.9], "300 to 400": [12.0, 0.258, 11.0, 0.3, 20.1], "400 to 500": [12.7, 0.286, 11.3, 0.3, 19.1], "500 to 600": [11.7, 0.269, 8.2, 0.29, 17.2], "600 to 700": [7.1, 0.304, 4.6, 0.25, 7.6], "700 to 800": [5.6, 0.199, 1.9, 0.17, 5.3], "800 to 900": [3.9, 0.118, 0.6, 0.09, 5.3], "900 to 1000": [2.8, 0.101, 0.3, 0.07, 4.8], "1000 to 1100": [1.2, 0.084, 0.1, 0.04, 3.5], "1100 to 1200": [0.1, 0.091, 0.0, null, 0.0]}}, "dielectric_response": {"method": "Perturbation theory in r²SCAN+rVV10 by our DFT code, on a shifted 2×2×2 mesh, with the ions' part from the harmonic modes at Γ. One soft mode can dominate that part in a cell, so these are medians over every cell.", "known_error": "These weren't themselves checked against measurements. In 356 oxide cells both constants were a median 2% above those of a method in VASP, whose static constant erred by about 25% against measured oxides. That one was 1.6 to 1.8 times too high for five of nine films with much La or Zr, and only 0.4 to 0.6 of the four highest measured constants, those of Nb₂O₅, SrTa₂O₆, LaLuO₃ and a bismuth borate.", "electronic_dielectric_constant": 4.62, "static_dielectric_constant": 19.1, "mean_born_charges_e": {"Hf": 4.84, "N": -3.0, "O": -2.45, "Si": 3.53, "Zr": 4.86}}, "run_times": ["r²SCAN+rVV10 relaxation, perturbation theory with a field and Allen–Feldman sums in our DFT code, 6 runs (98 to 101 atoms): 740 to 848 s each on 16 vCPUs (AMD EPYC)."]}